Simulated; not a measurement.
{"formula": "TlEuPS4", "space_group": "Pnma", "property": "Bader charges", "method": {"name": "r²SCAN+rVV10, with Bader's analysis of the density", "program": "our DFT code", "known_error": "In our tests on over 100 crystals, our DFT code's and VASP's mean charges of an element differed by 0.01 e in the median, and by about 0.3 e at most, in perchlorates, where our DFT code's match a calculation with all the electrons."}, "notes": ["A Bader charge is not an oxidation state: in a salt it's usually smaller, and in an alloy it also counts how the atoms share the space.", "Our own script averages the atoms' charges, and gives any maximum of the density on a bond between two like atoms of a non-metal or metalloid to those atoms.", "The values leave out spin–orbit coupling.", "The remaining notes are on the crystal's structure and ground state.", "r²SCAN can make the volume of a compound of divalent Eu 5% too small.", "r²SCAN puts europium's filled 4f states too high, so the real gap may be much wider than r²SCAN's.", "With spin–orbit coupling a gap in r²SCAN+rVV10 is usually too narrow, so it needn't be nearer the real one than the gap without.", "r²SCAN+rVV10 can choose the wrong magnetic order, or give one to a crystal that really has none."], "caution": "The crystal's structure or ground state is in some doubt; see the notes after the results.", "values": {"mean_charges_e": {"Tl": 0.66, "Eu": 1.55, "P": 1.54, "S": -0.94}, "mean_basin_volumes_Å3": {"Tl": 29.5, "Eu": 20.0, "P": 9.8, "S": 28.0}}, "structure": {"cell": {"a": 12.06, "b": 6.542, "c": 8.688}, "sites": [["Tl", "4c", 0.1013, 0.25, 0.1274], ["Eu", "4c", 0.1415, 0.25, 0.6077], ["P", "4c", 0.3475, 0.25, 0.8766], ["S", "4c", 0.4343, 0.25, 0.0787], ["S", "4c", 0.4474, 0.25, 0.6875], ["S", "8d", 0.2451, -0.0001, 0.8665]], "relaxed_in": "r²SCAN+rVV10", "starting_structure": "a calculated one from the Materials Project"}, "ground_state": {"method": "r²SCAN+rVV10", "program": "our DFT code", "energy_above_hull_meV_per_atom": 0, "magnetic_order": "antiferromagnetic", "kind_of_order_is_decided_in_this_method": false}, "notes_on_the_results": {"notes": ["The remaining notes are on the crystal's structure and ground state.", "The magnetic order is undecided, since the lowest states are too close to rank with confidence."]}, "run_times": {"this_property": ["Our DFT code, r²SCAN+rVV10 single point with Bader charges (28 atoms, 72 k-points, spin-polarised): 2.0 min on 16 vCPUs (AMD EPYC)."]}}